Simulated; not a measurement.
{"formula": "Ag4Zn2F9", "space_group": "C2/c", "property": "plasma frequency and Fermi velocity", "method": {"name": "r²SCAN", "program": "The DFT code and BoltzTraP2 26.3.1", "known_error": "In our tests on 28 metals, its plasma frequencies missed the measured ones by 13% in the median and were mostly too high, most of all in the magnets Fe and FeSn, at 1.7 and 2.6 times the measured."}, "notes": ["BoltzTraP2 interpolated the bands from 1067 irreducible k-points. The sums over the Fermi surface are at 300 K, without spin–orbit coupling. The plasma frequency is Drude's, unscreened. All electrons are taken to have one mean free path λ, which isn't calculated. Correlations that make electrons heavier are left out.", "These are the figures of the magnetic order that is given, and can change much with that order.", "The remaining notes are on the crystal's structure and ground state.", "Without a U, r²SCAN can turn an insulating oxide or halide with moments into a metal.", "r²SCAN can give a metal moments that are too large, or that the real one lacks, and can choose the wrong order."], "caution": "The crystal's structure or ground state is in some doubt; see the notes after the results.", "structure": {"cell": {"a": 10.022, "b": 5.727, "c": 14.842, "beta": 94.99}, "sites": [["Ag", "8f", 0.1646, 0.0158, 0.1905], ["Ag", "8f", 0.174, 0.0273, 0.4822], ["Zn", "8f", 0.0045, 0.4898, 0.8499], ["F", "4e", 0, 0.7638, 0.25], ["F", "8f", -0.0016, 0.1935, 0.4055], ["F", "8f", 0.1325, 0.3718, 0.2556], ["F", "8f", 0.1428, 0.3259, 0.5989], ["F", "8f", 0.1618, 0.3605, 0.9221]], "relaxed_in": "r²SCAN", "starting_structure": "a calculated one from the Alexandria database"}, "values": {"plasma_frequency_eV": 0.53, "rms_fermi_velocity_1e5_m_per_s": 0.52, "resistivity_times_mean_free_path_1e-16_ohm_m2": 103, "lowest_plasma_frequency_eV": 0.27, "highest_plasma_frequency_eV": 0.73, "resistivity_times_mean_free_path_along_best_axis_1e-16_ohm_m2": 57.5, "resistivity_times_mean_free_path_along_worst_axis_1e-16_ohm_m2": 329, "spin_polarisation_of_current_percent": -100}, "ground_state": {"method": "r²SCAN", "program": "dft", "energy_above_hull_meV_per_atom": 50, "magnetic_order": "ferromagnetic", "kind_of_order_is_decided_in_this_method": false}, "notes_on_the_results": {"notes": ["The plasma frequency is 0.73 eV at 11° from the normal to the bc plane, 0.48 along b and 0.27 at 11° from c, with a root mean square of 0.53.", "The resistivity times λ is 57.5 × 10⁻¹⁶ Ω m² at 10° from the normal to the bc plane, 115 along b and 329 at 10° from c, with a harmonic mean of 103.", "The mean plasma frequency is 0.00 eV for the majority spin and 0.53 eV for the minority spin, which add in squares. In these sums the two spins have 0.00 and 0.55 states per eV and atom. With one relaxation time, the current's spin polarisation is 100%, in favour of the minority spin.", "The remaining notes are on the crystal's structure and ground state.", "The magnetic order is undecided, since the lowest states are too close to rank with confidence.", "The ground state's Fermi level lies about 0.1 eV below a gap of about 1.6 eV, with 2 holes between them for every 30 atoms."]}, "run_times": {"this_property": ["r²SCAN single point with band energies, 15 runs (30 atoms, 225 k-points, spin-polarised): from 63 s (bands at 57 k-points) to 3.4 min (bands at 160 k-points) on 16 vCPUs (AMD EPYC), summing to 28 min.", "BoltzTraP2, band interpolation and Boltzmann transport, 4 runs (30 atoms, 15 bands): from 3 s (57 irreducible k-points) to 8 s (1,067 irreducible k-points) on 4 vCPUs (AMD EPYC), summing to 18 s.", "Together these used 7.5 vCPU-hours."]}}